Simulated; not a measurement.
{"formula": "Mn4RhPd3", "space_group": "Pmmm", "property": "magnetic moments under pressure", "method": {"name": "r²SCAN, from cells of slightly less and more volume with the shape and atoms relaxed, at 0 K", "program": "dft", "known_error": "In our tests of r²SCAN on three strongly magnetic metals, the net moment's fall with pressure was within 12% of the measured one in two of them, but three times too small in YFe₂, and in 29 crystals whose d ln m/d ln V was 1 or more, another meta-GGA found no magnetic order in half, and typically differed by a factor of two in the rest."}, "notes": ["r²SCAN can give V, Cr or Mn moments that are too large, or that the real metal lacks, and may then make it far too soft. In one test, on ten metals in which a third or more of the atoms were of those elements and had at least 1 μB, three bulk moduli were 24 to 43% below the measured ones, and the rest within 18%.", "The remaining notes are on the crystal's structure and ground state.", "r²SCAN can give a metal moments that are too large, or that the real one lacks, and can choose the wrong order.", "r²SCAN's large moments on Mn made several metals' volumes over 5% too large in our tests."], "values": {"log_moment_slope_with_log_volume": 0.44, "hydrostatic_bulk_modulus_GPa": 144}, "structure": {"cell": {"a": 2.849, "b": 3.571, "c": 11.421}, "sites": [["Mn", "2q", 0, 0, 0.119], ["Mn", "2q", 0, 0, 0.3731], ["Rh", "1f", 0.5, 0.5, 0], ["Pd", "1h", 0.5, 0.5, 0.5], ["Pd", "2t", 0.5, 0.5, 0.2494]], "relaxed_in": "r²SCAN", "starting_structure": "a calculated one from the Alexandria database"}, "ground_state": {"method": "r²SCAN", "program": "dft", "energy_above_hull_meV_per_atom": 6, "magnetic_order": "antiferromagnetic"}, "notes_on_the_results": {"notes": ["With 2% less and more volume (steps of 0.02 in ln V), and the shape and atoms relaxed, in the same magnetic order, the pressure changes by +3.02 and −2.74 GPa, which is a bulk modulus of 144 GPa. Each 1% of volume changes a by 0.43%, b by 0.14% and c by 0.43%.", "The integral of the spin density's size, which is 2.19 μB per atom, changes by −0.89% when squeezed and by +0.85% when stretched, so d ln m/d ln V is 0.44.", "The remaining notes are on the crystal's structure and ground state.", "The crystal's relaxation began in space group P4/mmm with 8 atoms in the primitive cell, and didn't keep that symmetry.", "The crystal lies 6 meV per atom above another structure of this formula, one from our own calculations in space group P4/mmm."]}, "run_times": {"this_property": ["r²SCAN relaxation in a fixed cell, 8 runs (16 atoms, 360 k-points, spin-polarised): from 43 s (1 step) to 96 s (3 steps) on 16 vCPUs (Intel Xeon), summing to 9.4 min."]}}